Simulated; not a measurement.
{"material": "amorphous SiO₂/largely crystalline HfO₂ with an oxide layer of 75% Sc and 25% Mg", "family": "dipole layers between amorphous silica and largely crystalline hafnia", "design": {"dopant": "Mg", "codopant": "Sc", "share": 75}, "added_cations_1e14_per_cm2": {"Mg": 1.81, "Sc": 5.44}, "method": "Learned potentials made this structure. NEP89 quenched the two films, and PET-MAD relaxed them, and then, with every mass set to 25 u, melted the middle of the stack at 5000 K, held it at 3200 K for 4.5 ps, cooled it to 1400 K in 9 ps and then to 100 K, and relaxed it. r²SCAN at 500 eV (PAW, Γ point, dipole correction) then relaxed it for up to 12 steps, towards 0.12 eV/Å. Atoms tagged 0 stayed where the potentials put them, and those tagged 2 moved as one body. The undoped stacks' and crystalline oxides' values were calculated beforehand in the DFT code, with the same PAW files. A threshold shift is the vacuum step of a blank, which is the same stack with a layer of HfO₂, less this stack's.", "check_against_measurements": "This method missed its check: for six elements, differences between mean shifts were 0.32 V off, where 0.25 was allowed and predicting no change gives 0.44. That supports a large change's direction, and not its size. The other quantities are unchecked. Measured with Sc alone, in other stacks: −0.05 V for a whole film of its oxide, with fixed charge taken out (Adachi et al., ECS Transactions 11(4), 157, 2007).", "limits": "There is no silicon channel, gate metal or fixed charge, and the layer was put at the interface by hand. The potentials have no explicit long-range electrostatics. PET-MAD's energies favour large dipoles more than r²SCAN's do, so it probably exaggerates differences between layers. The slab's free faces can set its gap. The melt's height is fixed by an assumed volume for each oxide, which the added thickness mostly repeats.", "note": "This is one small glass. Its step scatters from glass to glass by 0.6 to 1.2 V, depending on the layer, so only the mean of many is a prediction. A state's shares are as the DFT code divides it among the atoms, and another division would give other shares.", "zero_of_the_shifts": "The blank only adds HfO₂ to HfO₂, which should shift nothing, yet its vacuum step lies 0.26 ± 0.05 V from that of the stack with no layer, for an unknown cause. So the zero of these shifts is unsure by about that much, and those from the blank were mostly more negative than the measured ones. This layer's mean shift is negative from the blank and positive from the stack with no layer, so the calculation doesn't show which way it moves a threshold.", "threshold_shift_of_all_cells_V": {"mean": -0.183, "standard_error": 0.07, "cells": 128, "mean_from_the_stack_with_no_layer": 0.082}, "r2SCAN": {"vacuum_step_hafnia_less_silica_eV": 0.424, "slab_gap_eV": 4.167, "highest_filled_state_shares": {"O": 0.95, "Si": 0.0, "Hf": 0.05, "Sc": 0.0, "Mg": 0.0}, "lowest_empty_state_shares": {"O": 0.64, "Si": 0.23, "Hf": 0.03, "Sc": 0.08, "Mg": 0.02}, "threshold_shift_V": -0.878, "largest_force_left_eV_per_angstrom": 0.089, "dopants": {"Mg": {"effective_coordination_number": 3.98, "oxygen_bond_angstrom": 1.985, "share_of_its_oxygens_on_Si": 0.78, "share_of_its_oxygens_on_Hf": 0.0}, "Sc": {"effective_coordination_number": 5.06, "oxygen_bond_angstrom": 2.092, "share_of_its_oxygens_on_Si": 0.5, "share_of_its_oxygens_on_Hf": 0.54}}, "Si_O_Si_bridges": 39, "oxygens_on_one_Si": 18, "O_O_bonds": 0}, "structure_from_the_learned_potentials": {"cell_angstrom": [10.5, 10.5, 29.0], "elements": "O O Si Si Si O O O Si O O Si O O Si O Si O Si Si O O O O O Si O Si O O O O Si O Si Si O O Si O O O O Si O O O O O O Si O O Si O O O O O O Si O Si O Si Si O O O Si Si O O O O O O O Hf O O Hf O Hf O Hf Hf O Hf O Hf Hf O O Hf O O O Hf O O O O O O Hf O O Hf O O Hf O O Hf O Hf O Hf O Hf Hf Hf O Hf O Hf O O O Hf O O O O O O O O O Hf O O Hf O O O O O O Sc Mg Sc O Sc Sc Sc Mg O O O Sc O", "tags": "1110001110011001101110100001111000000010001001111010111100111110101110002211112111212211122112112221222112211121111121111221221112121211221111121111111111111111111", "positions_angstrom": [[1.972, 8.488, 11.637], [9.685, 0.423, 10.809], [2.238, 6.964, 11.111], [5.177, 0.056, 7.003], [10.236, 8.836, 7.389], [8.065, 0.122, 8.702], [9.686, 1.552, 20.007], [3.523, 0.213, 10.264], [6.432, 1.17, 12.586], [1.141, 4.42, 7.783], [4.697, 5.555, 5.823], [1.224, 2.58, 12.154], [9.227, 9.807, 13.201], [2.021, 5.082, 5.418], [1.091, 3.98, 6.216], [3.847, 6.717, 10.944], [6.197, 10.283, 17.92], [6.965, 6.523, 6.966], [8.981, 9.893, 9.792], [4.647, 4.048, 9.38], [1.46, 6.492, 9.721], [5.476, 10.496, 8.566], [8.182, 6.672, 9.409], [4.266, 1.364, 6.604], [8.49, 2.088, 6.974], [3.159, 6.142, 5.948], [2.283, 10.496, 5.633], [5.125, 10.285, 10.101], [1.769, 5.999, 12.305], [1.822, 1.95, 10.684], [5.467, 4.232, 10.757], [9.384, 10.019, 6.593], [2.674, 8.983, 6.146], [4.204, 9.258, 6.724], [2.622, 1.268, 6.616], [8.585, 3.684, 6.63], [8.774, 4.814, 7.81], [2.877, 6.382, 7.536], [2.917, 1.549, 9.529], [6.706, 0.15, 6.397], [2.934, 7.616, 5.265], [1.292, 8.655, 6.978], [2.519, 2.854, 13.116], [8.154, 0.487, 7.124], [1.854, 2.555, 6.038], [8.041, 8.906, 10.63], [3.151, 4.624, 9.442], [1.975, 1.682, 19.966], [8.018, 1.543, 12.595], [9.471, 7.399, 7.196], [1.324, 2.477, 16.245], [7.084, 4.106, 6.039], [6.536, 6.87, 11.457], [9.388, 0.652, 12.416], [6.083, 0.588, 11.107], [4.769, 8.142, 12.984], [10.009, 3.853, 5.784], [5.543, 4.683, 8.186], [5.186, 8.743, 10.39], [9.145, 6.959, 11.975], [8.015, 7.298, 10.902], [4.392, 4.867, 13.245], [5.091, 7.589, 11.498], [2.164, 1.002, 8.176], [5.54, 4.1, 12.364], [2.068, 5.464, 8.599], [0.391, 1.282, 12.733], [4.218, 2.464, 9.24], [5.411, 2.474, 12.69], [8.352, 6.4, 7.829], [6.032, 5.204, 6.713], [10.206, 9.215, 8.97], [9.36, 3.267, 22.091], [1.854, 10.128, 21.472], [0.558, 8.395, 19.676], [9.908, 10.198, 18.124], [7.151, 6.781, 18.37], [9.161, 6.069, 16.734], [3.297, 8.528, 21.92], [0.785, 5.454, 18.205], [6.995, 3.685, 18.956], [8.984, 1.464, 17.964], [9.939, 8.612, 23.735], [5.51, 3.384, 20.38], [1.885, 1.533, 23.397], [3.066, 1.492, 21.734], [7.872, 7.609, 16.554], [5.03, 5.502, 20.735], [6.012, 2.913, 17.147], [4.114, 3.31, 21.887], [8.672, 1.349, 21.886], [0.61, 10.372, 19.78], [3.963, 9.031, 15.384], [6.796, 4.684, 22.631], [5.867, 10.489, 20.865], [1.107, 3.854, 15.412], [9.751, 6.962, 21.85], [7.198, 7.675, 23.662], [5.922, 6.548, 22.71], [1.107, 9.092, 14.687], [9.865, 10.103, 21.596], [1.49, 3.484, 21.597], [1.966, 8.58, 23.551], [6.76, 1.959, 21.234], [6.673, 9.332, 16.694], [0.612, 6.854, 23.31], [1.708, 6.743, 21.612], [2.387, 5.013, 19.948], [5.485, 7.182, 19.606], [1.728, 7.751, 17.18], [1.878, 4.959, 23.62], [3.253, 1.53, 18.307], [7.268, 0.457, 18.97], [6.849, 4.593, 13.185], [0.748, 9.63, 16.605], [4.526, 1.356, 20.079], [8.705, 5.171, 21.852], [1.741, 2.882, 17.807], [0.806, 3.794, 19.467], [4.994, 3.316, 15.428], [1.79, 6.953, 19.263], [3.009, 5.104, 21.911], [0.497, 3.316, 23.291], [5.064, 0.865, 17.412], [8.368, 8.471, 22.257], [9.881, 1.351, 23.579], [3.665, 7.34, 16.454], [9.481, 4.88, 20.011], [5.528, 9.297, 19.083], [7.365, 10.265, 22.255], [5.906, 5.051, 14.899], [9.901, 5.142, 23.632], [0.168, 1.31, 16.32], [5.382, 8.319, 21.473], [7.369, 6.902, 21.15], [3.393, 7.956, 20.032], [3.927, 6.695, 22.972], [4.293, 10.452, 22.158], [0.284, 3.814, 12.04], [4.225, 6.593, 18.152], [8.425, 4.96, 18.244], [4.508, 3.253, 18.528], [7.027, 4.573, 16.481], [0.673, 10.201, 23.185], [2.045, 10.375, 18.115], [7.654, 7.778, 14.568], [2.737, 1.673, 15.907], [5.55, 6.889, 15.634], [5.864, 0.315, 13.834], [3.027, 0.205, 13.102], [0.653, 5.844, 16.196], [1.847, 10.425, 11.519], [2.348, 4.823, 13.806], [9.66, 3.359, 17.951], [3.871, 1.618, 14.197], [2.81, 8.886, 13.683], [9.686, 8.11, 14.067], [10.275, 5.555, 12.527], [7.502, 1.709, 16.707], [2.782, 5.998, 15.356], [9.558, 8.597, 16.153], [5.884, 8.869, 14.592], [0.093, 6.278, 14.327]]}, "structure_after_r2SCAN": {"cell_angstrom": [10.5, 10.5, 29.0], "elements": "O O Si Si Si O O O Si O O Si O O Si O Si O Si Si O O O O O Si O Si O O O O Si O Si Si O O Si O O O O Si O O O O O O Si O O Si O O O O O O Si O Si O Si Si O O O Si Si O O O O O O O Hf O O Hf O Hf O Hf Hf O Hf O Hf Hf O O Hf O O O Hf O O O O O O Hf O O Hf O O Hf O O Hf O Hf O Hf O Hf Hf Hf O Hf O Hf O O O Hf O O O O O O O O O Hf O O Hf O O O O O O Sc Mg Sc O Sc Sc Sc Mg O O O Sc O", "tags": "1110001110011001101110100001111000000010001001111010111100111110101110002211112111212211122112112221222112211121111121111221221112121211221111121111111111111111111", "positions_angstrom": [[1.95, 8.367, 11.636], [9.623, 0.388, 10.831], [2.21, 6.85, 11.122], [5.177, 0.056, 7.003], [10.236, 8.836, 7.389], [8.065, 0.122, 8.702], [9.615, 1.214, 19.932], [3.523, 0.137, 10.251], [6.399, 1.013, 12.602], [1.141, 4.42, 7.783], [4.697, 5.555, 5.823], [1.176, 2.416, 12.163], [9.18, 9.632, 13.169], [2.021, 5.082, 5.418], [1.091, 3.98, 6.216], [3.818, 6.6, 10.946], [6.125, 9.978, 17.866], [6.965, 6.523, 6.966], [8.962, 9.867, 9.792], [4.641, 4.008, 9.368], [1.428, 6.451, 9.713], [5.476, 10.496, 8.566], [8.174, 6.638, 9.397], [4.266, 1.364, 6.604], [8.49, 2.088, 6.974], [3.159, 6.142, 5.948], [2.283, 10.496, 5.633], [5.111, 10.178, 10.084], [1.715, 5.851, 12.266], [1.78, 1.809, 10.689], [5.466, 4.163, 10.74], [9.384, 10.019, 6.593], [2.674, 8.983, 6.146], [4.204, 9.258, 6.724], [2.622, 1.268, 6.616], [8.585, 3.684, 6.63], [8.774, 4.814, 7.81], [2.877, 6.382, 7.536], [2.912, 1.488, 9.55], [6.706, 0.15, 6.397], [2.934, 7.616, 5.265], [1.292, 8.655, 6.978], [2.489, 2.678, 13.088], [8.154, 0.487, 7.124], [1.854, 2.555, 6.038], [8.028, 8.851, 10.6], [3.149, 4.592, 9.405], [1.897, 1.344, 19.898], [7.979, 1.402, 12.652], [9.471, 7.399, 7.196], [1.261, 2.207, 16.189], [7.084, 4.106, 6.039], [6.522, 6.805, 11.423], [9.347, 0.512, 12.453], [6.089, 0.404, 11.122], [4.748, 8.055, 12.928], [10.009, 3.853, 5.784], [5.543, 4.683, 8.186], [5.13, 8.616, 10.288], [9.138, 6.863, 11.934], [7.998, 7.248, 10.89], [4.34, 4.675, 13.217], [5.064, 7.497, 11.448], [2.164, 1.002, 8.176], [5.507, 3.946, 12.34], [2.068, 5.464, 8.599], [0.362, 1.119, 12.767], [4.198, 2.422, 9.26], [5.377, 2.316, 12.627], [8.352, 6.4, 7.829], [6.032, 5.204, 6.713], [10.206, 9.215, 8.97], [9.279, 2.912, 22.021], [1.773, 9.772, 21.402], [0.466, 8.061, 19.595], [9.839, 9.887, 18.043], [7.103, 6.481, 18.311], [9.078, 5.749, 16.64], [3.215, 8.172, 21.851], [0.674, 5.153, 18.144], [6.935, 3.381, 18.905], [8.914, 1.159, 17.887], [9.857, 8.256, 23.666], [5.448, 3.045, 20.34], [1.803, 1.177, 23.327], [2.984, 1.136, 21.664], [7.837, 7.321, 16.509], [4.952, 5.169, 20.68], [5.954, 2.618, 17.109], [4.032, 2.954, 21.817], [8.59, 0.993, 21.816], [0.526, 10.036, 19.72], [3.92, 8.783, 15.377], [6.714, 4.328, 22.561], [5.782, 10.146, 20.81], [1.062, 3.596, 15.368], [9.67, 6.606, 21.78], [7.116, 7.319, 23.592], [5.841, 6.192, 22.64], [1.054, 8.851, 14.622], [9.784, 9.747, 21.526], [1.408, 3.128, 21.527], [1.884, 8.224, 23.481], [6.675, 1.605, 21.178], [6.635, 9.054, 16.635], [0.53, 6.498, 23.241], [1.627, 6.388, 21.542], [2.304, 4.67, 19.87], [5.433, 6.846, 19.553], [1.661, 7.452, 17.123], [1.796, 4.603, 23.55], [3.184, 1.216, 18.251], [7.201, 0.162, 18.893], [6.815, 4.425, 13.168], [0.7, 9.355, 16.557], [4.445, 1.006, 20.019], [8.623, 4.816, 21.782], [1.674, 2.581, 17.755], [0.733, 3.455, 19.413], [4.922, 3.053, 15.39], [1.709, 6.622, 19.21], [2.927, 4.749, 21.842], [0.415, 2.96, 23.221], [4.997, 0.552, 17.346], [8.286, 8.115, 22.187], [9.799, 0.995, 23.509], [3.607, 7.07, 16.426], [9.422, 4.538, 19.954], [5.477, 8.966, 19.014], [7.283, 9.909, 22.185], [5.847, 4.799, 14.892], [9.82, 4.786, 23.562], [0.114, 1.028, 16.252], [5.3, 7.964, 21.404], [7.288, 6.551, 21.073], [3.31, 7.643, 19.952], [3.845, 6.339, 22.902], [4.211, 10.096, 22.089], [0.239, 3.647, 12.026], [4.165, 6.271, 18.092], [8.38, 4.655, 18.184], [4.445, 2.922, 18.484], [6.961, 4.287, 16.445], [0.591, 9.845, 23.115], [1.986, 10.052, 18.054], [7.598, 7.552, 14.53], [2.674, 1.4, 15.854], [5.492, 6.637, 15.588], [5.813, 0.16, 13.84], [3.004, 0.033, 13.094], [0.582, 5.591, 16.155], [1.849, 10.295, 11.528], [2.275, 4.631, 13.764], [9.588, 3.047, 17.875], [3.848, 1.448, 14.185], [2.788, 8.717, 13.681], [9.638, 7.9, 14.022], [10.201, 5.386, 12.479], [7.441, 1.428, 16.627], [2.723, 5.76, 15.305], [9.528, 8.286, 16.103], [5.851, 8.67, 14.592], [0.028, 6.053, 14.278]]}, "run_times": ["melt and quench of 2 cells with the learned potential PET-MAD, 64 runs (163 atoms): 2,967 to 6,470 s each on 4 vCPUs (AMD EPYC, Intel Xeon).", "r²SCAN relaxation, 128 runs (163 atoms): 99 to 826 s each on 16 vCPUs (AMD EPYC, Intel Xeon).", "HSE06 single point, 4 runs (163 atoms): 669 to 952 s each on 16 vCPUs (Intel Xeon)."]}